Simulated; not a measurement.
{"material": "amorphous Si₆₆Ca₃₄ oxynitride with 7% N", "nominal_atomic_percent": {"Ca": 13.06, "N": 4.31, "O": 57.28, "Si": 25.35}, "how_its_cells_were_made": "The learned potential PET-MAD-S 1.6 cooled 6 melts of about 100 atoms (starting temperature 3600 to 4100 K) at 79 to 91 K/ps, with its pressure corrected to DFT's, to 45% of their starting temperature, and then to 300 K in a few ps. VASP, in r²SCAN+rVV10 without spin, then relaxed each glass's atoms and volume at 0 K. Springs kept the hot anions from pairing. So fast a quench leaves more disorder than a real glass has, and the composition may really crystallise or unmix.", "cell": "Number 4 of 6. One cell's values scatter about the glass's.", "atoms_in_the_cell": {"Ca": 13, "N": 4, "O": 57, "Si": 25}, "structure": {"method": "A learned potential's quench, last relaxed in r²SCAN+rVV10 by our DFT code.", "cubic_cell_side_angstrom": 11.241, "positions_angstrom": {"Ca": [[7.75, 0.73, 8.73], [5.77, 0.85, 5.82], [8.96, 7.78, 5.42], [7.37, 10.29, 3.19], [1.74, 7.82, 7.36], [2.2, 10.11, 10.14], [4.02, 10.93, 2.4], [7.5, 7.15, 0.48], [1.99, 2.63, 0.67], [3.72, 3.05, 7.74], [3.91, 7.46, 1.57], [10.4, 2.36, 2.9], [0.45, 6.91, 0.03]], "N": [[5.12, 8.77, 9.55], [10.38, 7.13, 3.76], [1.38, 10.53, 7.68], [4.46, 1.82, 1.2]], "O": [[6.07, 8.4, 6.98], [9.52, 7.62, 7.82], [9.76, 5.23, 9.02], [10.92, 10.11, 0.73], [2.07, 10.67, 1.23], [6.79, 7.75, 4.52], [7.45, 3.8, 5.16], [4.89, 6.41, 10.64], [9.94, 10.19, 8.27], [8.85, 8.77, 10.14], [1.54, 8.02, 4.79], [5.02, 3.11, 5.82], [7.99, 3.69, 7.82], [3.56, 0.99, 6.85], [10.57, 0.79, 5.08], [3.34, 6.9, 8.44], [6.07, 10.88, 7.88], [5.16, 9.4, 1.03], [9.55, 6.55, 1.11], [5.66, 3.41, 3.21], [4.12, 7.94, 5.31], [10.56, 1.33, 7.67], [10.48, 4.68, 2.66], [4.35, 11.15, 10.47], [8.29, 3.3, 10.34], [8.1, 5.85, 3.29], [6.05, 4.28, 0.11], [3.32, 8.95, 3.06], [6.9, 10.49, 10.53], [9.11, 0.16, 10.84], [9.17, 9.78, 4.66], [0.97, 8.25, 2.06], [3.31, 2.22, 9.99], [9.22, 0.44, 2.9], [1.57, 5.99, 3.13], [7.18, 2.29, 1.39], [0.41, 6.09, 7.27], [2.81, 7.97, 10.84], [8.08, 9.27, 1.3], [6.08, 1.89, 10.21], [2.73, 10.3, 5.26], [0.21, 8.31, 9.47], [0.29, 10.42, 3.32], [11.1, 1.64, 0.84], [9.1, 5.56, 6.45], [8.18, 1.09, 6.5], [5.96, 6.8, 2.15], [5.7, 10.03, 4.86], [7.25, 5.65, 9.63], [1.33, 3.21, 2.78], [5.66, 5.52, 4.54], [1.24, 4.91, 0.78], [5.9, 0.82, 3.27], [9.81, 3.1, 5.91], [5.07, 4.36, 8.79], [3.75, 9.64, 7.52], [0.31, 0.31, 9.87]], "Si": [[10.15, 6.07, 7.65], [5.32, 9.47, 7.98], [5.67, 5.13, 9.99], [0.01, 11.22, 8.26], [3.95, 7.48, 9.76], [2.8, 10.84, 6.83], [9.62, 6.12, 2.67], [0.83, 9.9, 1.89], [5.39, 9.91, 10.79], [5.63, 8.54, 5.42], [0.91, 4.68, 2.35], [8.32, 4.49, 9.2], [8.53, 4.02, 6.29], [9.7, 1.49, 6.27], [4.51, 1.54, 10.78], [6.59, 6.41, 3.54], [9.99, 8.71, 8.96], [10.09, 10.88, 3.98], [2.96, 8.84, 4.58], [5.75, 2.08, 2.28], [8.32, 9.98, 11.16], [0.74, 7.36, 3.5], [5.85, 3.91, 4.74], [10.69, 0.35, 0.04], [6.92, 2.93, 11.18]]}}, "density": {"method": "The volume that VASP's r²SCAN+rVV10 gave after the learned potential's quench.", "known_error": "It was 4% from the measured density (root mean square) in 45 oxide glasses and dense films.", "g_per_cm3": 2.56}, "thermal_conductivity": {"method": "Calculated by the harmonic theory of Allen and Feldman, in r²SCAN+rVV10 without spin, by our plane-wave PAW DFT code. That relaxed the cell's atoms again at its volume, to 0.003 eV/Å, and found its force constants by perturbation theory, at 500 eV and Γ. They were interpolated to 4×4×4 wavevectors, with the long-ranged forces of the Born charges. A mode's diffusivity sums its couplings to the others by the heat flux, and we gave that sum's delta function a Gaussian's standard deviation of 1.4 meV, which is four spacings of the lower half of the modes. The modes have Bose–Einstein statistics, and the structure is frozen at every temperature. Anharmonicity, the long free paths of sound waves, any electrons' heat and a film's interfaces are left out.", "known_error": "It usually reads low, and it failed its check on films. For about 55 bulk oxide glasses at room temperature, it gave a median 0.8 of the measured value, and 0.65 to 1.1 for eight in ten. About a quarter of those were measured as diffusivities, which we multiplied by our own heat capacities. For 19 oxide and nitride films the median was 0.8 too, but that range was 0.5 to 1.6, and it predicted the changes between one laboratory's films no better than assuming none. In–Zn and In–Ga–Zn oxides read 0.45 to 0.75, and no oxide of Hf or Zr could be checked. Other temperatures are nearly unchecked, and the cold values can be much lower still, as Si₃N₄'s was at 100 K.", "at_300_k_w_per_m_k": 0.77, "along_x_y_and_z_at_300_k_w_per_m_k": [0.724, 0.786, 0.8], "by_temperature_w_per_m_k": {"100 K": 0.411, "150 K": 0.554, "200 K": 0.651, "250 K": 0.719, "300 K": 0.77, "400 K": 0.84, "500 K": 0.884, "600 K": 0.913}}, "dielectric_response": {"method": "Perturbation theory in r²SCAN+rVV10 by our DFT code, on a shifted 2×2×2 mesh, with the ions' part from the harmonic modes at Γ. One soft mode can dominate that part in a cell.", "known_error": "These weren't themselves checked against measurements. In 356 oxide cells both constants were a median 2% above those of a method in VASP, whose static constant erred by about 25% against measured oxides. That one was 1.6 to 1.8 times too high for five of nine films with much La or Zr, and only 0.4 to 0.6 of the four highest measured constants, those of Nb₂O₅, SrTa₂O₆, LaLuO₃ and a bismuth borate.", "electronic_dielectric_constant": 2.52, "static_dielectric_constant": 6.99, "mean_born_charges_e": {"Ca": 2.34, "N": -2.04, "O": -1.72, "Si": 3.02}}, "run_times": ["r²SCAN+rVV10 relaxation, perturbation theory with a field and Allen–Feldman sums in our DFT code (99 atoms): 369 s on 16 vCPUs (AMD EPYC)."]}